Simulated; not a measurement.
{"formula": "Zr5Sb3Se", "space_group": "P6_3/mcm", "property": "optical response and colour of a metal", "method": {"name": "r²SCAN", "program": "dft", "known_error": "In our tests on 21 metals, its reflectance near 633 nm missed the measured one by 4 percentage points in the median, but by 19 to 28 in copper, TiN and AuAl₂, and in an earlier test by 38 in VN."}, "notes": ["The spectrum is that of independent particles, without local fields or spin–orbit coupling. The free electrons' damping isn't calculated, but taken as 0.1 eV. The transitions between bands are smeared by 0.1 eV, and their lifetimes, which would smooth peaks and dips, are left out.", "A reflectance is a flat surface's at normal incidence, and the colour is that of its mirror reflection in daylight. They and ε are means over polarisations. The film is free-standing and has that mean ε, and the sunlight is AM1.5G. The sphere is far smaller than the wavelength, and a value for a range is a mean over photon energy.", "The lowest plasmon is taken as the first energy at which ε₁ rises through zero with an ε₂ under 2, or under 5 if that zero is sharp. The strongest peak of energy loss can lie far higher. Over 8 eV ε₁ often grazes zero, so the plasmon can be many eV wide, and another zero could have counted. Its energy hasn't been tested against measurement."], "values": {"unscreened_plasma_energy_of_free_electrons_eV": 3.06, "least_unscreened_plasma_energy_over_polarisations_eV": 2.69, "polarisation_of_plasmon_and_onset": "along c", "lowest_plasmon_eV": 18.14, "interband_onset_eV": null, "reflectance_percent": {"450 nm": 41, "550 nm": 47, "633 nm": 56, "650 nm": 58}, "permittivity_at_633_nm": {"ε1": -4.5, "ε2": 15}, "interband_ε2": {"0.5 eV": 60, "0.75 eV": 40, "1 eV": 35, "1.25 eV": 38, "1.5 eV": 29, "2 eV": 14, "3 eV": 12, "5 eV": 12}, "plasmonic_quality_−ε1/ε2_at_633_nm": 0.3, "colour_CIELAB": {"L*": 75, "a*": 5, "b*": 8, "C*": 9}, "sunlight_absorbed_by_an_opaque_piece_percent": 44, "daylight_through_a_10_nm_film_percent": 33, "width_of_hyperbolic_range_eV": 0.0, "absorption_of_a_small_sphere_in_water_um2_per_um3": {"400 to 700 nm": 18, "700 to 1350 nm": 4.7}, "mean_interband_ε2_from_800_to_2500_nm": 39}, "structure": {"cell": {"a": 8.568, "c": 6.099}, "sites": [["Zr", "4d", "1/3", "2/3", 0], ["Zr", "6g", 0.2636, 0, 0.25], ["Sb", "6g", 0.6056, 0, 0.25], ["Se", "2b", 0, 0, 0]], "relaxed_in": "r²SCAN", "starting_structure": "a calculated one from the Materials Project"}, "ground_state": {"method": "r²SCAN", "program": "dft", "energy_above_hull_meV_per_atom": 33, "magnetic_order": "none"}, "notes_on_the_results": {"notes": ["The free electrons' plasma energy is 3.06 eV (2.7 across c and 3.7 along c). The plasmon is given for light polarised along c, where the crystal conducts best. That polarisation's ε₁ first rises through zero at 1.88 eV, but with an ε₂ of 15 that is too damped to count as a plasmon. The lowest zero that is sharp, or has little loss, is the plasmon at 18.14 eV.", "Up to 8 eV, the mean ε₂ of the transitions between bands has a local peak of 14 at 4.2 eV. For light polarised along c, the ε₂ of the transitions between bands is already over 1 at 0.3 eV, the lowest energy that is looked at, so no onset is given. A clear window, in which it stays under 1 just above the plasmon, is looked for only where the plasmon lies under 5 eV.", "At 633 nm, by axis, ε is −7.7 + 15i across c and 1.9 + 14i along c. Depending on the polarisation, it reflects 61% across c and 46% along c, a contrast of 16 points by the unrounded values.", "The absorption of a small sphere of it in water has no strong, clear peak between 0.5 and 5 eV, but rises to 41 μm² per μm³ by 5 eV. The sphere's plasmon needs ε₁ near −3.5 and a small ε₂.", "From 4.43 eV to 5.21 eV, ε₁ is negative for one polarisation and positive for another, and that is the widest of several such stretches. But to count as hyperbolic it has to be larger in size than ε₂ in both, and no such range is 0.05 eV wide. Within that stretch it comes nearest at 4.66 eV, where ε is 2.2 + 12i across c and −2.8 + 15i along c."]}, "run_times": {"this_property": ["r²SCAN single point with independent-particle optics (18 atoms, 175 k-points, 160 empty bands): 78 min on 4 vCPUs (AMD EPYC)."]}}